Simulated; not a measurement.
{"formula": "ScMg2Ga6", "space_group": "P6/mmm", "property": "optical response and colour of a metal", "method": {"name": "r²SCAN", "program": "dft", "known_error": "In our tests on 21 metals, its reflectance near 633 nm missed the measured one by 4 percentage points in the median, but by 19 to 28 in copper, TiN and AuAl₂, and in an earlier test by 38 in VN."}, "notes": ["The spectrum is that of independent particles, without local fields or spin–orbit coupling. The free electrons' damping isn't calculated, but taken as 0.1 eV. The transitions between bands are smeared by 0.1 eV, and their lifetimes, which would smooth peaks and dips, are left out.", "A reflectance is a flat surface's at normal incidence, and the colour is that of its mirror reflection in daylight. They and ε are means over polarisations. The film is free-standing and has that mean ε, and the sunlight is AM1.5G. The sphere is far smaller than the wavelength, and a value for a range is a mean over photon energy. The dip is the lowest clear local minimum from 390 to 750 nm, and its place is only rough.", "The lowest plasmon is taken as the first energy at which ε₁ rises through zero with an ε₂ under 2, or under 5 if that zero is sharp. The strongest peak of energy loss can lie far higher. Over 8 eV ε₁ often grazes zero, so the plasmon can be many eV wide, and another zero could have counted. Its energy hasn't been tested against measurement."], "values": {"unscreened_plasma_energy_of_free_electrons_eV": 6.71, "least_unscreened_plasma_energy_over_polarisations_eV": 6.58, "polarisation_of_plasmon_and_onset": "none, as they are those of the mean ε", "lowest_plasmon_eV": 14.12, "interband_onset_eV": null, "reflectance_percent": {"450 nm": 73, "550 nm": 72, "633 nm": 70, "650 nm": 70}, "permittivity_at_633_nm": {"ε1": -14, "ε2": 34}, "dip_in_reflectance": {"wavelength_nm": 670, "reflectance_percent": 70}, "interband_ε2": {"0.5 eV": 91, "0.75 eV": 60, "1 eV": 39, "1.25 eV": 53, "1.5 eV": 41, "2 eV": 33, "3 eV": 15, "5 eV": 4.9}, "plasmonic_quality_−ε1/ε2_at_633_nm": 0.41, "colour_CIELAB": {"L*": 88, "a*": -1, "b*": -1, "C*": 2}, "sunlight_absorbed_by_an_opaque_piece_percent": 25, "daylight_through_a_10_nm_film_percent": 11, "width_of_hyperbolic_range_eV": 0.0, "absorption_of_a_small_sphere_in_water_um2_per_um3": {"400 to 700 nm": 8.4, "700 to 1350 nm": 2.9}, "mean_interband_ε2_from_800_to_2500_nm": 55}, "structure": {"cell": {"a": 7.659, "c": 3.147}, "sites": [["Sc", "1a", 0, 0, 0], ["Mg", "2c", "1/3", "2/3", 0], ["Ga", "6k", 0.3338, 0, 0.5]], "relaxed_in": "r²SCAN", "starting_structure": "a calculated one from the Alexandria database"}, "ground_state": {"method": "r²SCAN", "program": "dft", "energy_above_hull_meV_per_atom": 63, "magnetic_order": "none"}, "notes_on_the_results": {"notes": ["The free electrons' plasma energy is 6.71 eV (6.6 across c and 7.0 along c). With the transitions between bands, the lowest plasmon lies at 14.12 eV, where the mean ε₁ rises through zero and ε₂, with the free electrons' part, is 0.13.", "Up to 8 eV, the mean ε₂ of the transitions between bands has a local peak of 55 at 1.3 eV. It is already over 1 at 0.3 eV, the lowest energy that is looked at, so no onset is given. A clear window, in which it stays under 1 just above the plasmon, is looked for only where the plasmon lies under 5 eV.", "At 633 nm, depending on the polarisation, it reflects 68% across c and 76% along c, a contrast of 8 points.", "The absorption of a small sphere of it in water has no strong, clear peak between 0.5 and 5 eV, but rises to 58 μm² per μm³ by 5 eV. The sphere's plasmon needs ε₁ near −3.5 and a small ε₂."]}, "run_times": {"this_property": ["r²SCAN single point with independent-particle optics (9 atoms, 504 k-points, 110 bands, k·p interpolation between the k-points): 75 s on 4 vCPUs (AMD EPYC)."]}}